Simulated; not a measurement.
{"formula": "C8H2O4Br4", "space_group": "C2/m", "property": "spin–orbit splittings at the band edges", "method": {"name": "r²SCAN with spin–orbit coupling", "program": "dft", "known_error": "In our tests on 11 semiconductors with no atom heavier than tellurium, r²SCAN's split-off energies were typically 5% under the measured ones (in Carrier and Wei, arXiv:cond-mat/0403409), while its gaps are usually too narrow, and its spin splittings have had only one test against measurement (Sakano et al., arXiv:1205.3005)."}, "notes": ["The bands, and so the gap, were made self-consistent with spin–orbit coupling, with no atom moved.", "The crystal has an inversion, which with time reversal keeps every level twofold, so no band's spins are split.", "Coordinates of k are in the reciprocal axes of the conventional cell.", "The remaining notes are on the crystal's structure and ground state.", "In a crystal of molecules, the gap in r²SCAN+rVV10 was typically 35 to 45% narrower than by G₀W₀ in our tests."], "caution": "The crystal's structure or ground state is in some doubt; see the notes after the results.", "structure": {"cell": {"a": 8.073, "b": 11.233, "c": 6.554, "beta": 100.17}, "sites": [["C", "4i", 0.1306, 0, 0.1692], ["C", "4i", 0.2904, 0, 0.3258], ["C", "8j", 0.0643, 0.1077, 0.0863], ["H", "4i", 0.3925, 0, 0.6076], ["O", "4i", 0.275, 0, 0.5212], ["O", "4i", 0.4237, 0, 0.2617], ["Br", "8j", 0.1464, 0.2493, 0.2198]], "relaxed_in": "r²SCAN+rVV10", "starting_structure": "a measured one from the Crystallography Open Database"}, "values": {"r²SCAN_gap_without_the_coupling_eV": 3.64, "r²SCAN_gap_with_the_coupling_eV": 3.63, "valence_top_at": "zone-boundary point k = (0, 1, 0)", "conduction_bottom_at": "zone-boundary point k = (0.5, 0.5, −0.5)", "valence_spin_splitting_meV": 0, "valence_spin_splitting_coefficient_α_eV_Å": 0, "conduction_spin_splitting_meV": 0, "conduction_spin_splitting_coefficient_α_eV_Å": 0}, "ground_state": {"method": "r²SCAN+rVV10", "program": "dft", "energy_above_hull_meV_per_atom": 213, "magnetic_order": "none"}, "notes_on_the_results": {"notes": ["Without the coupling, neither edge is a threefold level that lies clear of the other bands, so no split-off energy is given.", "The remaining notes are on the crystal's structure and ground state.", "The crystal's relaxation moved far from the starting structure.", "Its cell's b ends 9% longer than in the measured structure from which it began, which is beyond the usual error."]}, "run_times": {"this_property": ["r²SCAN single point (18 atoms, 36 k-points): 7 s on 4 vCPUs (AMD EPYC).", "r²SCAN single point (18 atoms, 144 k-points): 9 s on 16 vCPUs (AMD EPYC).", "r²SCAN single point with band energies, 2 runs (18 atoms, 36 k-points): 7 s (bands at 57 k-points) and 8 s (bands at 91 k-points) on 16 vCPUs (AMD EPYC).", "r²SCAN single point with band energies (18 atoms, 36 k-points, bands at 15 k-points): 10 s on 4 vCPUs (AMD EPYC).", "r²SCAN+SOC single point with band energies (18 atoms, 36 k-points, with a search for the band edges over many further k-points): 13 s on 16 vCPUs (AMD EPYC).", "Together these used 11 vCPU-minutes."]}}